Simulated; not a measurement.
{"formula": "YbAl3CmO7", "space_group": "Cmm2", "property": "Bader charges", "method": {"name": "r²SCAN, with Bader's analysis of the density", "program": "our DFT code", "known_error": "In our tests on over 100 crystals, our DFT code's and VASP's mean charges of an element differed by 0.01 e in the median, and by about 0.3 e at most, in perchlorates, where our DFT code's match a calculation with all the electrons."}, "notes": ["Sites are numbered by element in the order of the structure's list, and are given only where an element's atoms differ by 0.05 e or more.", "A Bader charge is not an oxidation state: in a salt it's usually smaller, and in an alloy it also counts how the atoms share the space.", "Our own script averages the atoms' charges, and gives any maximum of the density on a bond between two like atoms of a non-metal or metalloid to those atoms.", "Electrons between the atoms, as in an electride, count as an atom's unless the density has a maximum there.", "The values leave out spin–orbit coupling.", "The remaining notes are on the crystal's structure and ground state.", "Nearly all the compounds of Cm from which the hull is built are copies of like elements' compounds, so a missing competing phase is likelier than usual.", "r²SCAN binds trivalent Yb too weakly, by about 0.6 eV for each Yb atom beyond its usual error, and divalent YbCl₂ by 0.4, in our tests against measurement.", "r²SCAN can choose the wrong magnetic order in a metal."], "caution": "The crystal's structure or ground state is in some doubt; see the notes after the results.", "structure": {"cell": {"a": 10.89, "b": 11.041, "c": 5.1}, "sites": [["Yb", "4d", 0.1594, 0, 0], ["Al", "4c", 0.25, 0.25, 0.48], ["Al", "4d", 0.3541, 0, 0.4441], ["Al", "4e", 0, 0.1421, 0.5249], ["Cm", "4e", 0, 0.3373, 0.9739], ["O", "2a", 0, 0, 0.6704], ["O", "2b", 0, 0.5, 0.2999], ["O", "4d", 0.3619, 0, 0.7843], ["O", "4e", 0, 0.1432, 0.1855], ["O", "8f", 0.1237, 0.2165, 0.6805], ["O", "8f", 0.2126, 0.375, 0.284]], "relaxed_in": "r²SCAN", "starting_structure": "a guess, made by putting other elements into another crystal's structure, with its cell estimated from like compounds, by learned potentials and a fit to DFT's volumes"}, "values": {"mean_charges_e": {"Yb": 1.72, "Al": 2.55, "Cm": 2.15, "O": -1.65}, "charges_of_unlike_sites_e": {"O1": -1.69, "O2": -1.65, "O3": -1.58, "O4": -1.59, "O5": -1.67, "O6": -1.68}, "mean_basin_volumes_Å3": {"Yb": 15.2, "Al": 3.5, "Cm": 17.7, "O": 15.7}}, "ground_state": {"method": "r²SCAN", "program": "our DFT code", "energy_above_hull_meV_per_atom": 24, "magnetic_order": "antiferromagnetic"}, "notes_on_the_results": {"notes": ["The remaining notes are on the crystal's structure and ground state.", "r²SCAN puts ytterbium's filled 4f states too high, which often closes a gap. In that functional the crystal's electrons nearly fill whole bands, so the real one may well be a semiconductor.", "Spin–orbit coupling takes the ground state's density of states at the Fermi level from 0.27 to 0.42 per eV per atom."]}, "run_times": {"this_property": ["Our DFT code, r²SCAN single point with Bader charges (48 atoms, 160 k-points, spin-polarised): 20 min on 32 vCPUs (Intel Xeon)."]}}